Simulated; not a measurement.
{"formula": "InAl3As4", "space_group": "P-43m", "property": "point defect", "of": {"defect": "As vacancy"}, "method": {"name": "r²SCAN supercell at one k-point, searched from several starting structures in PBEsol, corrected for its size, and set against HSE06's band edges, with the energies of the states that are stable or nearly so from a larger supercell of 96 atoms", "program": "VASP 6.6.1, with our DFT code for the band edges and the permittivity, and pydefect 0.10.1 for the correction", "known_error": "Seven anion vacancies' levels were 0.6 eV from measured ones on average; formation energies were 0.5 eV off for Schottky and Frenkel pairs, nearly all in halides, and a like calculation of neutral oxygen vacancies was 0.8 eV off; those tests had no larger supercell."}, "notes": ["The remaining notes are on the crystal's structure and ground state.", "The gap in r²SCAN is typically 20 to 30% too narrow, by our tests."], "caution": "Some of these results are doubtful; see the notes after them.", "structure": {"cell": {"a": 5.78}, "sites": [["In", "1a", 0, 0, 0], ["Al", "3c", 0, 0.5, 0.5], ["As", "4e", 0.2606, 0.2606, 0.2606]], "relaxed_in": "r²SCAN", "starting_structure": "an ordered model of a disordered alloy, made by putting other elements into a structure from the Materials Project or the Crystallography Open Database and relaxing it with the learned potential PET-OMat"}, "values": {"host_band_gap_eV": 2.18, "stable_charges": [3, 1, 0, -1, -2, -3], "transition_levels": [{"charges": "+3/+1", "above_valence_band_eV": 0.14, "below_conduction_band_eV": 2.04}, {"charges": "+1/0", "above_valence_band_eV": 1.19, "below_conduction_band_eV": 0.99}, {"charges": "0/-1", "above_valence_band_eV": 1.32, "below_conduction_band_eV": 0.86}, {"charges": "-1/-2", "above_valence_band_eV": 1.76, "below_conduction_band_eV": 0.42}, {"charges": "-2/-3", "above_valence_band_eV": 1.89, "below_conduction_band_eV": 0.29}], "formation_energy_with_fermi_level_at_valence_band_top_eV": {"+3": 1.68, "+2": 1.97, "+1": 1.96, "0": 3.15, "-1": 4.46, "-2": 6.22, "-3": 8.12}, "formation_energy_with_fermi_level_in_mid_gap_eV": 3.05, "growth_for_these_energies": {"favours_the_defect": "most", "chemical_potentials_from_elements_at_0_K_eV": {"As": -0.78}, "in_equilibrium_with": ["the phases into which the crystal would decompose, in its place", "elemental In", "solid AlAs from the Materials Project"]}, "opposite_growth": {"chemical_potentials_from_elements_at_0_K_eV": {"As": 0.0}, "in_equilibrium_with": ["the phases into which the crystal would decompose, in its place", "elemental As"], "adds_to_formation_energy_eV": 0.78}, "unpaired_electrons": {"+3": 0, "+1": 0, "0": 1, "-1": 0, "-2": 1, "-3": 0}, "capture_of_a_carrier": {"charge_before": 0, "captures": "hole", "zero_phonon_line_eV": 1.19, "relaxation_energy_eV": 0.38, "mean_phonon_energy_meV": 21, "huang_rhys_factor": 17.7, "classical_barrier_to_nonradiative_capture_eV": 0.43, "emission_peak_if_radiative_eV": 0.81, "emission_width_at_300_K_eV": 0.34}}, "ground_state": {"method": "r²SCAN", "program": "our DFT code", "energy_above_hull_meV_per_atom": 11, "magnetic_order": "none"}, "notes_on_the_results": {"notes": ["Charges from +3 to −3 were calculated, in a supercell of 48 atoms whose images lie 10.0 Å apart. There, at one mean-value k-point, away from Γ, VASP relaxed 20 defect structures with PBEsol, and then, with r²SCAN, the best at each charge that the defect held. A relaxation stops, often at its first step in the second functional, once it is predicted to gain under 4 meV more in the first or 8 meV in the second, and that gain is counted. One that runs out of steps may have up to 50 meV left. The size correction (after Kumagai and Oba) uses a static permittivity of 11.2.", "Aligned by the mean electrostatic potential, HSE06's valence-band top lies 0.21 eV below r²SCAN's, and its conduction-band bottom 0.08 eV above r²SCAN's, whose gap is 1.88 eV with the supercell's settings. Unless it is said below, a deep level stays put while those edges move, so its depth changes by that edge's shift.", "With r²SCAN, VASP also relaxed the states that are stable or nearly so in a larger supercell, of 96 atoms whose images lie 14.2 Å apart, and corrected them likewise. That changed their energies by −0.04 eV at +3, −0.04 eV at +2, −0.06 eV at +1, −0.04 eV at 0, +0.08 eV at −1, −0.03 eV at −2 and +0.08 eV at −3. The results include those changes, while the structures, the relaxation that follows a capture and any other state's energy are the first cell's. Counting from the valence-band top, the first cell alone gave (+3/+1) at 0.15 eV; (+1/0) at 1.17 eV; (0/−1) at 1.20 eV; (−1/−3) at 1.83 eV. A still larger cell might move (0/−1) by up to as much again, either way.", "The level (+3/+1) takes more than one electron at once (negative U), and there the charge +2 lies 0.15 eV higher.", "At a charge of +3, its 3 nearest Al (at first 2.47 Å away) move about 0.6 Å outwards, and its nearest In (at first 2.61 Å away) moves about 0.4 Å outwards. At a charge of +1, its 3 nearest Al (at first 2.47 Å away) move by up to 0.4 Å outwards and 0.1 Å inwards, and its nearest In (at first 2.61 Å away) moves about 0.7 Å inwards. At a charge of 0, with one unpaired electron and 45% of the atoms' spin on three Al, its 3 nearest Al (at first 2.47 Å away) move by under 0.05 Å on average, and its nearest In (at first 2.61 Å away) moves about 0.9 Å inwards. At a charge of −1, its 3 nearest Al (at first 2.47 Å away) move by 0.1 to 0.3 Å inwards, and its nearest In (at first 2.61 Å away) moves about 0.7 Å inwards. At a charge of −2, with one unpaired electron and 47% of the atoms' spin on two Al and one In, one In atom nearby moves 1.5 Å towards the site, and then has 3 Al at 2.75 to 2.95 Å and 3 As at 3.05 to 3.16 Å.", "These energies put the crystal 11 meV per atom above its competing phases of other formulas, which is within the functional's error, so it is taken as level with them, which narrows the chemical potentials' range or fixes them.", "At a charge of 0 the defect can capture a hole from the valence-band top, which frees 1.19 eV. The atoms then move, by 4.4 amu^½ Å in mass-weighted distance, and give 0.38 eV to phonons, so the emission peaks at 0.81 eV. Of that relaxation, 0.03 eV is the correction for the cell's size, mostly for the ions' polarisation beyond it. The motion and its forces are only those within the cell. By the forces that set off that motion, the phonons' mean energy is 21 meV, and so the Huang–Rhys factor is 18. That makes the band 0.21 eV wide at half its height in the cold, and 0.34 eV at 300 K. The two states' parabolas cross 0.43 eV up, which is the classical barrier to capture without light. Any error in HSE06's gap passes into these energies. Stiff modes rule the phonons' mean energy, so the Huang–Rhys factor is a lower bound. In our tests in GaN, this method's emission peaks were 0.15 to 0.9 eV too low.", "That near the valence-band top, and at so high a charge, (+3/+1) may not lie in the gap at all, given the error of the correction for the cell's size. That near the conduction-band bottom, and at so high a charge, (−2/−3) may not lie in the gap at all, given the error of the correction for the cell's size.", "The size correction reaches 1.8 eV in the first supercell, so the energy at a charge of −3 is less sure. The level (+3/+1) lies inside r²SCAN's own valence band, and would leave the gap if it moved with that edge to HSE06's. The charges 0 and −2 are stable by 0.07 eV at most, which is within this method's error, so they may not all be stable. Its structure at a charge of −3 isn't described here, and may differ by bonds that are broken or made. Only the nearest neighbours are listed, so longer bonds may be left out."]}, "run_times": {"this_property": ["Our DFT code, r²SCAN single point (8 atoms, 54 k-points): 5 s on 4 vCPUs (AMD EPYC).", "Our DFT code, HSE06 single point (8 atoms, 54 k-points): 14 s on 16 vCPUs (AMD EPYC).", "Our DFT code, r²SCAN single point with band energies (8 atoms, 5×5×5 k-mesh, bands at 4 k-points): 5 s on 4 vCPUs (AMD EPYC).", "Our DFT code, r²SCAN DFPT Γ-point phonons, permittivity and Born charges with their ground state (8 atoms, 5×5×5 k-mesh, further k-points of its own for the field's response): 29 s on 16 vCPUs (AMD EPYC).", "pydefect, finite-size charge corrections, 31 runs: 2 to 3 s each on 4 vCPUs (Intel Xeon), summing to 63 s.", "Its runs, timed or not, include those on the perfect crystal, and any on an element, but not those behind its hull of competing phases."]}}